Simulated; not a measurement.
{"formula": "Y2Cu2Ga", "space_group": "C2/c", "property": "plasma frequency and Fermi velocity", "method": {"name": "r²SCAN", "program": "The DFT code and BoltzTraP2 26.3.1", "known_error": "In our tests on 28 metals, its plasma frequencies missed the measured ones by 13% in the median and were mostly too high, most of all in the magnets Fe and FeSn, at 1.7 and 2.6 times the measured."}, "notes": ["BoltzTraP2 interpolated the bands from 846 irreducible k-points. The sums over the Fermi surface are at 300 K, without spin–orbit coupling. The plasma frequency is Drude's, unscreened. All electrons are taken to have one mean free path λ, which isn't calculated. Correlations that make electrons heavier are left out."], "structure": {"cell": {"a": 9.434, "b": 5.473, "c": 7.785, "beta": 103.53}, "sites": [["Y", "8f", 0.1489, 0.1453, 0.1497], ["Cu", "8f", 0.137, 0.3629, 0.4992], ["Ga", "4e", 0, 0.649, 0.25]], "relaxed_in": "r²SCAN", "starting_structure": "a calculated one from the Alexandria database"}, "values": {"plasma_frequency_eV": 2.69, "rms_fermi_velocity_1e5_m_per_s": 3.45, "resistivity_times_mean_free_path_1e-16_ohm_m2": 25.3, "lowest_plasma_frequency_eV": 2.36, "highest_plasma_frequency_eV": 3.12, "resistivity_times_mean_free_path_along_best_axis_1e-16_ohm_m2": 20.0, "resistivity_times_mean_free_path_along_worst_axis_1e-16_ohm_m2": 30.6}, "ground_state": {"method": "r²SCAN", "program": "dft", "energy_above_hull_meV_per_atom": 32, "magnetic_order": "none"}, "notes_on_the_results": {"notes": ["The plasma frequency is 3.12 eV along a, 2.52 along b and 2.36 normal to the ab plane, with a root mean square of 2.69. On their own k-mesh, these sums have 0.45 states per eV and atom at the Fermi level.", "The resistivity times λ is 20.0 × 10⁻¹⁶ Ω m² at 7° from a, 28.0 along b and 30.6 at 7° from the normal to the ab plane, with a harmonic mean of 25.3."]}, "run_times": {"this_property": ["r²SCAN single point with band energies, 5 runs (10 atoms, 245 k-points): from 15 s (bands at 320 k-points) to 33 s (bands at 846 k-points) on 16 vCPUs (Intel Xeon), summing to 1.7 min.", "BoltzTraP2, band interpolation and Boltzmann transport, 3 runs (10 atoms, 8 bands): from 3 s (115 irreducible k-points) to 8 s (846 irreducible k-points) on 4 vCPUs (Intel Xeon), summing to 16 s.", "Together these used 28 vCPU-minutes."]}}